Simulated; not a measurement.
{"formula": "Sc2Te", "space_group": "Pnma", "property": "surface energy and work function", "of": {"face": "(0 0 1)", "termination": "Te (out of ScTe), with Sc (out of ScTe) at 0.70 Å, Sc at 1.07 Å, Sc at 1.47 Å, Sc at 1.63 Å, Te at 1.87 Å, Sc at 2.05 Å, Te at 2.73 Å, 2 Sc at 3.01 Å, Te at 3.30 Å, Sc at 3.98 Å, Te at 4.16 Å, Sc at 4.40 Å, Sc at 4.56 Å, Sc at 4.96 Å, ScTe at 5.34 Å, ScTe at 6.04 Å and Sc at 6.43 Å beneath it as cut"}, "method": {"name": "r²SCAN on a slab", "program": "dft", "known_error": "In our r²SCAN tests, work functions were 0.2 eV too low on average and up to 0.7 (37 faces of 16 crystals), and five elements' mean surface energies within 21% of measurement; compounds' are untested."}, "notes": ["The surface stress is rough: in our test on one face of a metal, it went from 0.8 to 1.9 N/m with the mesh and the thickness.", "The cut isn't flat, but goes round some atoms.", "The cut breaks 15.1 Sc–Sc (3.03 to 3.49 Å) and 12.5 Sc–Te (2.86 to 3.03 Å) bonds per nm², for the two new faces together.", "The slab is bare and stoichiometric. A learned potential (PET-OMat) chose its cut and starting positions, from which r²SCAN relaxed it. A reconstruction may have been missed, and no other thickness was tried.", "The values leave out spin–orbit coupling."], "structure": {"cell": {"a": 20.206, "b": 3.945, "c": 10.707}, "sites": [["Sc", "4c", 0.0091, 0.25, 0.1058], ["Sc", "4c", 0.1072, 0.25, 0.8401], ["Sc", "4c", 0.1642, 0.25, 0.5334], ["Sc", "4c", 0.2716, 0.25, 0.2535], ["Sc", "4c", 0.3633, 0.25, 0.5685], ["Sc", "4c", 0.4683, 0.25, 0.8795], ["Te", "4c", 0.1254, 0.25, 0.2764], ["Te", "4c", 0.2351, 0.25, 0.9685], ["Te", "4c", 0.4248, 0.25, 0.1435]], "relaxed_in": "r²SCAN", "starting_structure": "a calculated one from the Materials Project", "slab": {"atoms": 36, "thickness_A": 10.7, "surface_cell": {"a": 3.94, "b": 20.21, "gamma": 90.0}}}, "values": {"surface_energy_J_per_m2": 1.05, "work_function_eV": 3.21, "tensile_surface_stress_averaged_over_directions_N_per_m": 0.8, "outer_atoms_move_out_from_slab_middle_A": {"Te": 0.06}}, "ground_state": {"method": "r²SCAN", "program": "dft", "energy_above_hull_meV_per_atom": 0, "magnetic_order": "none"}, "notes_on_the_results": {"notes": ["Another cut of this face gives 0.98 J/m²."]}, "run_times": {"this_property": ["The learned potential PET-OMat, first guess at the structure, which DFT may not use (36 atoms): 10 s on 4 vCPUs (AMD EPYC).", "The learned potential PET-OMat, screening and relaxations of candidate slabs, 4 runs: from 54 s (at most 112 atoms, 1 face) to 5.5 min (at most 112 atoms, 12 faces) on 16 vCPUs (AMD EPYC), summing to 11 min.", "r²SCAN relaxation in a fixed cell, 5 runs (cell with vacuum): from 83 s (36 atoms, 20 k-points, 5 steps) to 5.8 min (72 atoms, 20 k-points, 6 steps) on 16 vCPUs (AMD EPYC), summing to 14 min.", "r²SCAN single point, 8 runs: from 45 s (36 atoms, 42 k-points, cell with vacuum) to 4.3 min (72 atoms, 42 k-points, cell with vacuum) on 16 vCPUs (AMD EPYC), summing to 14 min.", "Together these used 11 vCPU-hours.", "These runs were for 5 cuts of its faces together."]}}